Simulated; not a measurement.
{"formula": "BiFePtO6", "space_group": "P-31c", "property": "plasma frequency and Fermi velocity", "method": {"name": "r²SCAN+U (U = 2.5 eV on Fe)", "program": "The DFT code and BoltzTraP2 26.3.1", "known_error": "In our tests on 28 metals, its plasma frequencies missed the measured ones by 13% in the median and were mostly too high, most of all in the magnets Fe and FeSn, at 1.7 and 2.6 times the measured."}, "notes": ["BoltzTraP2 interpolated the bands from 7582 irreducible k-points. The sums over the Fermi surface are at 300 K, without spin–orbit coupling, averaged over magnetic domains. The plasma frequency is Drude's, unscreened. All electrons are taken to have one mean free path λ, which isn't calculated. Correlations that make electrons heavier are left out.", "These figures depend on the U, and this method can leave a real Mott insulator metallic.", "These are the figures of the magnetic order that is given, and can change much with that order.", "The remaining notes are on the crystal's structure and ground state.", "r²SCAN+U can choose the wrong magnetic order, or give one to a crystal that really has none."], "caution": "Some of these results are doubtful; see the notes after them.", "values": {"plasma_frequency_eV": 0.7, "rms_fermi_velocity_1e5_m_per_s": 1.66, "resistivity_times_mean_free_path_1e-16_ohm_m2": 253, "lowest_plasma_frequency_eV": 0.62, "highest_plasma_frequency_eV": 0.74, "resistivity_times_mean_free_path_along_best_axis_1e-16_ohm_m2": 240, "resistivity_times_mean_free_path_along_worst_axis_1e-16_ohm_m2": 283}, "structure": {"cell": {"a": 5.145, "c": 9.208}, "sites": [["Bi", "2b", 0, 0, 0], ["Fe", "2c", "1/3", "2/3", 0.25], ["Pt", "2d", "2/3", "1/3", 0.25], ["O", "12i", -0.001, 0.3517, 0.6323]], "relaxed_in": "r²SCAN+U (U = 2.5 eV on Fe)", "starting_structure": "a calculated one from the Alexandria database"}, "ground_state": {"method": "r²SCAN+U", "program": "dft", "energy_above_hull_meV_per_atom": 74, "magnetic_order": "antiferromagnetic"}, "notes_on_the_results": {"notes": ["The plasma frequency is 0.74 eV in the ab plane and 0.62 along c, with a root mean square of 0.70. On their own k-mesh, these sums have 0.080 states per eV and atom at the Fermi level.", "The resistivity times λ is 240 × 10⁻¹⁶ Ω m² in the ab plane and 283 along c, with a harmonic mean of 253.", "These figures aren't quite converged: between the two densest k-meshes that were used, the lowest, the middle and the highest plasma frequency differ by 0.01, 0.02 and 0.03 eV, and their root mean square by 3%.", "In this method it has few carriers, whose number rests on a slight overlap of the bands, so these figures are only rough.", "The remaining notes are on the crystal's structure and ground state.", "The crystal comes out as a metal with its U, which suits insulators: a U favours moments, and an order of charges or orbitals that would open a gap can be missed."]}, "run_times": {"this_property": ["r²SCAN+U single point with band energies, 41 runs (36 atoms, 300 k-points, spin-polarised): from 96 s (bands at 55 k-points) to 4.8 min (bands at 361 k-points) on 16 vCPUs (AMD EPYC), summing to 2.1 h.", "BoltzTraP2, band interpolation and Boltzmann transport, 5 runs (36 atoms): from 3 s (16 bands, 138 irreducible k-points) to 50 s (16 bands, 2,716 irreducible k-points) on 4 vCPUs (AMD EPYC), summing to 70 s.", "BoltzTraP2, band interpolation and Boltzmann transport (36 atoms, 16 bands, 7,582 irreducible k-points): 3.1 min on 32 vCPUs (AMD EPYC).", "Together these used 35 vCPU-hours."]}}